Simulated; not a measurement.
{"formula": "NaB13C2", "space_group": "Imma", "property": "refractive index and optical absorption", "method": {"name": "r²SCAN by independent particles, moved to HSE06's gap, without excitons, local fields, phonons or spin–orbit coupling", "program": "dft", "known_error": "In our tests on 54 crystals with direct gaps over 1.2 eV, it missed the refractive index measured below the gap by 3% on average, while Abbe numbers were about a quarter too high, and absorption near the edge was often only half the measured."}, "notes": ["The onsets share the error of HSE06's gap. In our tests on 150 semiconductors to which it gave 1 to 4 eV, HSE06 missed the measured gap by 0.3 eV on average, and was up to about 1 eV too narrow in ionic ones.", "The remaining notes are on the crystal's structure and ground state.", "The gap in r²SCAN is typically 20 to 30% too narrow, by our tests."], "structure": {"cell": {"a": 5.66, "b": 10.917, "c": 8.07}, "sites": [["Na", "4e", 0, 0.25, 0.1592], ["B", "4e", 0, 0.25, 0.8551], ["B", "8h", 0, 0.0744, 0.6756], ["B", "8h", 0, 0.1661, 0.4855], ["B", "16j", 0.1608, 0.0664, 0.3407], ["B", "16j", 0.2465, 0.0717, 0.9487], ["C", "8h", 0, 0.1205, 0.8686]], "relaxed_in": "r²SCAN", "starting_structure": "a guess, made by putting other elements into another crystal's structure, and relaxing or resizing it with learned potentials"}, "values": {"refractive_index_at_long_wavelengths": 2.57, "electronic_permittivity": 6.58, "refractive_index_at_589_nm": 2.66, "refractive_index_at_589_nm_by_polarisation": {"along a": 2.59, "along b": 2.77, "along c": 2.62}, "birefringence_at_long_wavelengths": 0.156, "birefringence_at_589_nm": 0.18, "abbe_number": 23, "onset_of_direct_absorption_at_1_per_μm_eV": 3.75, "onset_above_band_gap_eV": 0.37, "onset_of_direct_absorption_at_10_per_μm_eV": 4.41, "direct_absorption_at_589_nm_per_μm": 0, "efficiency_of_an_ideal_solar_cell_0.5_μm_thick_by_direct_absorption_percent": 0.4}, "ground_state": {"method": "r²SCAN", "program": "dft", "energy_above_hull_meV_per_atom": 0, "magnetic_order": "none"}, "notes_on_the_results": {"notes": ["Every transition is moved up by 0.54 eV, which makes the least direct gap 3.68 eV, as in HSE06. The band gap in HSE06 is 3.38 eV, and without phonons nothing is absorbed between the two.", "The transition across r²SCAN's least direct gap, at Γ, is forbidden or nearly so: its Kane energy 2|p|²/m is under 0.01 eV. The first transition at that point whose mean Kane energy is 1 eV or more lies 0.74 eV higher.", "Some polarisation reaches 1 per μm at 3.73 eV, and at 3.83 eV all of them do, a spread of 0.09 eV. By axis, it is first reached at 3.75 eV along a, 3.83 eV along b and 3.73 eV along c.", "Up to 11 eV, the mean ε₂, smoothed by 0.1 eV, has a peak of 12 at 7.0 eV."]}, "run_times": {"this_property": ["HSE06 single point with band energies (32 atoms, 45 k-points, bands at 5 k-points): 16 s on 16 vCPUs (AMD EPYC).", "r²SCAN single point with independent-particle optics (32 atoms, 72 k-points, 36-point k-mesh for the optics, 124 bands, k·p interpolation between the k-points): 44 s on 4 vCPUs (AMD EPYC).", "r²SCAN single point with independent-particle optics (32 atoms, 72 k-points, 1 k-point for the optics, 43 empty bands): 14 s on 4 vCPUs (AMD EPYC).", "Together these used 8.1 vCPU-minutes."]}}